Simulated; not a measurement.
{"formula": "Ba3NbAs3O", "space_group": "Pnma", "property": "orbital make-up of the electronic states", "method": {"name": "r²SCAN+rVV10, with Löwdin's projections of the states", "program": "our DFT code", "known_error": "In our tests on 61 crystals, our DFT code and VASP agreed within 0.05 eV on a centre and 1 point on a share nine times in ten, but another choice of orbitals often changes a share by 10 to 60% of itself, and typically moves a centre by 0.1 eV, or by 0.3 for an early metal's d and 0.7 for a metal's p."}, "notes": ["Our DFT code projects the states on free atoms' orbitals, made orthogonal by Löwdin's method, and our own script averages over energy, so counts and shares are approximate.", "A shell's centre is the mean energy of the middle 80% of its filled states, over all its element's atoms, and its marks are the means around their 10% and 90% points. Its count includes its share of the bonds, so a formally empty shell has one too.", "What a shell has below the lowest energy that is counted, as in the 2s bands of N, O and F, is left out, so its count can be short.", "Energies are from the valence-band top, and states are counted down to −12 eV, or −17 for Ba 5p and As 4s. A shell may have gaps between its marks, so its centre is a mean and needn't be a level. Weight in a distant band can pull a mark far out, and the centre too.", "The shares of the highest filled and the lowest empty state are means over any states that are degenerate with them. Those within 0.3 eV can differ, since a flatter band nearby can outweigh that state.", "The rest of the states lies in shells that aren't named, such as most elements' outer s, or in no orbital, as between the atoms. Most metals' empty p shells aren't projected on, so their neighbours' counts and shares take in part of that weight.", "The empty d shell of Ba is projected on for the shares, and not for the counts.", "The d shell of Ba is wide enough to take in part of the neighbours' states, so its weight in the filled states can be too high.", "These states are calculated without spin–orbit coupling, which would split Ba 5p.", "The remaining notes are on the crystal's structure and ground state.", "The gap in r²SCAN+rVV10 is typically 20 to 30% too narrow, by our tests."], "structure": {"cell": {"a": 6.746, "b": 11.124, "c": 13.497}, "sites": [["Ba", "4c", 0.2232, 0.25, 0.1265], ["Ba", "8d", 0.2438, 0.5461, 0.3683], ["Nb", "4c", 0.1607, 0.25, 0.5454], ["As", "4c", 0.2241, 0.25, 0.3659], ["As", "8d", 0.2361, 0.5553, 0.117], ["O", "4c", 0.3838, 0.25, 0.9463]], "relaxed_in": "r²SCAN+rVV10", "starting_structure": "a calculated one from the Materials Project"}, "values": {"filled_shells": {"Ba 5p": {"electrons_per_atom": 6.0, "centre_eV": -12.86, "lower_mark_eV": -13.1, "upper_mark_eV": -12.3}, "Nb 4d": {"electrons_per_atom": 3.7, "centre_eV": -2.55, "lower_mark_eV": -6.3, "upper_mark_eV": -1.1}, "As 4s": {"electrons_per_atom": 1.7, "centre_eV": -9.33, "lower_mark_eV": -10.2, "upper_mark_eV": -8.7}, "As 4p": {"electrons_per_atom": 4.4, "centre_eV": -1.26, "lower_mark_eV": -2.2, "upper_mark_eV": -0.4}, "O 2p": {"electrons_per_atom": 4.9, "centre_eV": -4.54, "lower_mark_eV": -4.9, "upper_mark_eV": -3.5}}, "shares_within_0.3_eV_of_the_valence_band_top_percent": {"As 4p": 80, "Ba 5d": 12, "Nb 4d": 3, "O 2p": 1, "the rest": 4}, "shares_within_0.3_eV_of_the_conduction_band_bottom_percent": {"Ba 5d": 51, "Nb 4d": 30, "As 4p": 12, "O 2p": 1, "As 4s": 1, "the rest": 5}, "shares_of_the_highest_filled_state_percent": {"As 4p": 84, "Ba 5d": 10, "Nb 4d": 2, "the rest": 4}, "shares_of_the_lowest_empty_state_percent": {"Ba 5d": 63, "Nb 4d": 20, "As 4p": 10, "O 2p": 1, "the rest": 5}}, "ground_state": {"method": "r²SCAN+rVV10", "program": "our DFT code", "energy_above_hull_meV_per_atom": 0, "magnetic_order": "none"}, "notes_on_the_results": {"notes": ["The highest energy at which Ba 5p holds most of the states is −12.58 eV, and the next band begins 2.75 eV above that."]}, "run_times": {"this_property": ["Our DFT code, r²SCAN+rVV10 single point with density of states, 2 runs (32 atoms, 36 k-points, 225-point k-mesh for the density of states): 2.1 to 2.3 min each on 16 vCPUs (AMD EPYC).", "Of these, the runs added for the analysis of the shells (methods run: r²SCAN+rVV10) used 33 vCPU-minutes.", "Of these, the runs added for the analysis of the band edges (methods run: r²SCAN+rVV10) used 37 vCPU-minutes.", "A calculation may also rest on runs that weren't added for it."]}}